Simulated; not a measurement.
{"formula": "Tl2CdSnSe4", "space_group": "I-42m", "property": "relaxed structure and ground state", "method": {"name": "r²SCAN", "program": "dft", "spin_orbit_shift_from": {"band gap": "r²SCAN+SOC", "formation energy": "r²SCAN+SOC"}, "in_general": "The crystal is relaxed with density functional theory in a plane-wave PAW code, using r²SCAN, a meta-GGA functional, with spin. DFT starts from a learned potential's guess (PET-MAD or PET-OMat) where that lies near the starting structure, and from the starting structure too where the guess goes far. A few collinear magnetic orders are tried wherever a moment survives, and the relaxation keeps the starting symmetry unless such an order lowers it. All this is at 0 K, for perfectly ordered crystals, without zero-point energy, spin–orbit coupling, a Hubbard U or long-range dispersion forces."}, "values": {"volume_Å3_per_atom": 28.87, "density_g_per_cm3": 6.87, "formation_energy_eV_per_atom": -0.57, "cohesive_energy_eV_per_atom": 2.9, "band_gap_eV": 1.05, "least_direct_gap_eV": 1.05, "formation_energy_with_spin_orbit_eV_per_atom": -0.53, "band_gap_with_spin_orbit_eV": 0.84, "magnetic_order": "none"}, "structure": {"cell": {"a": 8.162, "c": 6.934}, "sites": [["Tl", "4c", 0, 0.5, 0], ["Cd", "2a", 0, 0, 0], ["Sn", "2b", 0, 0, 0.5], ["Se", "8i", 0.1711, 0.1711, 0.2663]], "relaxed_in": "r²SCAN", "starting_structure": "a calculated one, made by putting other elements into a structure from the Materials Project or the Crystallography Open Database and relaxing it with the learned potential PET-OMat", "before_relaxation": {"space_group": "I-42m", "cell": {"a": 8.253, "c": 7.038}, "sites": [["Tl", "4c", 0, 0.5, 0], ["Cd", "2a", 0, 0, 0], ["Sn", "2b", 0, 0, 0.5], ["Se", "8i", 0.1704, 0.1704, 0.2661]]}}, "notes_on_the_results": {"notes": ["Relaxed Tl₂CdSnSe₄: space group I-42m, 8 atoms in the primitive cell, 28.87 Å³ per atom, 6.87 g/cm³", "Neighbours: Tl has 8 Se (4 at 3.43 and 4 at 3.54 Å) and 2 Tl at 3.47 Å. Cd has 4 Se at 2.70 Å [CdSe₄ tetrahedron, angles 94 to 118°]. Sn has 4 Se at 2.56 Å [SnSe₄ tetrahedron, angles 101 to 114°]. Se has 1 Sn at 2.56 Å, 1 Cd at 2.70 Å (Sn–Se–Cd 82°) and 4 Tl (2 at 3.43 and 2 at 3.54 Å). The shortest Cd–Sn distance is 3.47 Å.", "Formation energy: −0.570 eV per atom, from hcp Tl (space group P6_3/mmc), hcp Cd (space group P6_3/mmc), grey Sn (space group Fd-3m) and trigonal Se (space group P3_121).", "Magnetism: no moments survive from a start with parallel spins.", "Band gap (r²SCAN): 1.05 eV, direct, at the zone-boundary point k = (1, 0, 0). Here k is in the reciprocal axes of the conventional cell.", "Band gap in r²SCAN, with spin–orbit coupling: 0.84 eV, against 1.05 eV without it. With it the gap is direct, or nearly so.", "In r²SCAN the coupling raises the formation energy by 0.040 eV per atom, to −0.530."]}, "run_times": {"this_calculation": ["The learned potential PET-MAD, first guess at the structure, which DFT may not use (8 atoms): 13 s on 4 vCPUs (AMD EPYC).", "r²SCAN single point, 2 runs (8 atoms): 4 s (3×3×3 k-mesh) and 10 s (45 k-points, spin-polarised) on 4 vCPUs (AMD EPYC).", "r²SCAN relaxation, 2 runs (8 atoms, 5 steps): 9 s (45 k-points) and 48 s (192 k-points) on 4 vCPUs.", "r²SCAN single point with band energies, 2 runs (8 atoms, 45 k-points): 5 s (bands at 3 k-points) and 9 s (bands at 34 k-points) on 4 vCPUs (AMD EPYC).", "r²SCAN+SOC single point with band energies (8 atoms, 3×3×3 k-mesh, bands at 8 k-points): 13 s on 4 vCPUs (AMD EPYC).", "r²SCAN+SOC single point with band energies (8 atoms, 3×3×3 k-mesh, with a search for the band edges over many further k-points): 8 s on 16 vCPUs (AMD EPYC).", "Together these used 9.5 vCPU-minutes."]}}